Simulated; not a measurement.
{"formula": "Ag2Al2TeS3", "space_group": "C2", "property": "Seebeck coefficient against doping and temperature", "of": {"carriers": "electrons"}, "method": {"name": "Boltzmann equation at a constant relaxation time, on HSE06's bands with spin–orbit coupling, as our own script fitted them to its levels and r²SCAN's", "program": "The DFT code and BoltzTraP2 26.3.1", "known_error": "In our only tests with gaps over 1 eV in r²SCAN, on three oxides and TiCoSb, whose gaps reach 2.2 eV, it fell short of all 14 measured coefficients, typically by a third."}, "notes": ["BoltzTraP2 interpolated the bands from 498 k-points that symmetry leaves distinct, and misses further points near the edges by about 2 meV.", "Each mass is that of one parabolic band with as many electrons and the same conductivity or Seebeck coefficient.", "The values without an axis are for grains of all orientations side by side. In so low a symmetry the axes are the conductivity's principal ones, which are found anew at each doping and temperature.", "While one sign of carrier conducts, the coefficient depends on how the relaxation time changes with energy, and not on its length. The second set of values has scattering in proportion to the density of states, which in doped crystals missed measurements by more, nearly always falling short, and sometimes had the wrong sign.", "The highest power factor is sought among the dopings of 10¹⁷ to 10²¹ per cm³ that give the coefficient the carriers' own sign, and leave the Fermi level within 0.5 eV of the gap.", "Doping only moves the Fermi level in the static crystal's bands, which is crude at 10²¹ per cm³. Phonon drag and polarons are left out, and whether the crystal can be so doped or so heated isn't calculated.", "The remaining notes are on the crystal's structure and ground state.", "r²SCAN puts Cu's and Ag's filled d levels too high, so such a compound's gap is typically 0.6 to 1.1 eV too narrow, and can close."], "caution": "Some of these results are doubtful; see the notes after them.", "structure": {"cell": {"a": 12.043, "b": 5.796, "c": 6.028, "beta": 117.45}, "sites": [["Ag", "4c", 0.1412, 0, 0.8708], ["Al", "4c", 0.1313, 0.544, 0.3967], ["Te", "2a", 0, 0.3008, 0], ["S", "2b", 0, 0.7446, 0.5], ["S", "4c", 0.2496, 0.2874, 0.6989]], "relaxed_in": "r²SCAN", "starting_structure": "a calculated one from the Open Quantum Materials Database"}, "values": {"net_doping_per_cm3": [1e+18, 1e+19, 1e+20, 1e+21], "seebeck_coefficient_microvolt_per_K": {"300 K": [-304, -129, -35, null], "600 K": [-395, -206, -68, null], "900 K": [-450, -257, -99, null]}, "seebeck_coefficient_with_scattering_by_density_of_states_microvolt_per_K": {"300 K": [-255, -91, -16, null], "600 K": [-342, -157, -34, null], "900 K": [-394, -203, -54, null]}, "seebeck_coefficient_by_axis_microvolt_per_K": {"best conducting": {"300 K": [-304, -128, -34, null], "600 K": [-394, -205, -67, null], "900 K": [-449, -256, -97, null]}, "second": {"300 K": [-305, -130, -35, null], "600 K": [-396, -207, -69, null], "900 K": [-452, -258, -100, null]}, "third": {"300 K": [-304, -129, -35, null], "600 K": [-395, -206, -68, null], "900 K": [-450, -257, -99, null]}}, "conductivity_over_relaxation_time_1e18_per_ohm_m_s": {"300 K": [0.12, 1.2, 9.7, null], "600 K": [0.11, 1.1, 9.6, null], "900 K": [0.11, 1.1, 9.3, null]}, "conductivity_over_relaxation_time_by_axis_1e18_per_ohm_m_s": {"best conducting": {"300 K": [0.13, 1.3, 10, null], "600 K": [0.12, 1.2, 10, null], "900 K": [0.12, 1.1, 10, null]}, "second": {"300 K": [0.11, 1.1, 9.5, null], "600 K": [0.11, 1.1, 9.4, null], "900 K": [0.1, 1.0, 9.1, null]}, "third": {"300 K": [0.11, 1.1, 9.2, null], "600 K": [0.11, 1.0, 9.0, null], "900 K": [0.1, 0.99, 8.8, null]}}, "fermi_level_above_the_conduction_band_bottom_eV": {"300 K": [-0.02, 0.06, 0.31, null], "600 K": [-0.11, 0.03, 0.3, null], "900 K": [-0.21, -0.02, 0.28, null]}, "conductivity_mass_in_electron_masses": {"300 K": [0.24, 0.24, 0.29, null], "600 K": [0.25, 0.25, 0.29, null], "900 K": [0.26, 0.27, 0.3, null]}, "seebeck_mass_in_electron_masses": {"300 K": [0.23, 0.23, 0.25, null], "600 K": [0.23, 0.23, 0.25, null], "900 K": [0.24, 0.24, 0.25, null]}, "highest_power_factor_over_relaxation_time_1e10_W_per_m_K2_s": {"300 K": 1.9, "600 K": 5.3, "900 K": 9.5}, "doping_at_that_power_factor_per_cm3": {"300 K": 9e+18, "600 K": 3e+19, "900 K": 5e+19}, "seebeck_coefficient_at_that_power_factor_microvolt_per_K": {"300 K": -134, "600 K": -133, "900 K": -136}, "gap_of_these_bands_eV": 2.52}, "ground_state": {"method": "r²SCAN", "program": "dft", "energy_above_hull_meV_per_atom": 49, "magnetic_order": "none"}, "notes_on_the_results": {"notes": ["The bands are r²SCAN's, corrected by a fit to HSE06's own levels at 52 k-points. Near the edges the fit misses a point that is left out of it by about 3 meV, on average.", "The bands have a gap of 2.52 eV, against a gap of 2.01 eV in r²SCAN with spin–orbit coupling.", "Within 0.3 eV of their bottom, the conduction bands have minima at Γ (one valley).", "A null Seebeck coefficient at one doping is where the Fermi level would lie over 0.5 eV beyond the gap, which wasn't calculated."]}, "run_times": {"this_property": ["r²SCAN+SOC single point with band energies, 7 runs (8 atoms, 60 k-points): from 12 s (bands at 10 k-points) to 2.8 min (bands at 150 k-points) on 16 vCPUs, summing to 5.2 min.", "Gaussian-process model of a hybrid's correction to the bands, 3 runs: 3 to 4 s each on 4 vCPUs (Intel Xeon), summing to 11 s.", "HSE06+SOC single point with band energies, 2 runs (8 atoms, 3×3×3 k-mesh, light settings): 2.3 min (bands at 19 k-points) and 3.3 min (bands at 23 k-points) on 16 vCPUs (AMD EPYC).", "BoltzTraP2, band interpolation and Boltzmann transport (8 atoms, 12 bands, 498 irreducible k-points): 7 s on 4 vCPUs (Intel Xeon).", "BoltzTraP2, band interpolation and search for valleys (8 atoms, 12 bands, 498 irreducible k-points): 4 s on 4 vCPUs (Intel Xeon).", "Together these used 2.9 vCPU-hours."]}}